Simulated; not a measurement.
{"formula": "MgPd6Sn", "space_group": "P4/mmm", "property": "optical response and colour of a metal", "method": {"name": "r²SCAN", "program": "dft", "known_error": "In our tests on 21 metals, its reflectance near 633 nm missed the measured one by 4 percentage points in the median, but by 19 to 28 in copper, TiN and AuAl₂, and in an earlier test by 38 in VN."}, "notes": ["The spectrum is that of independent particles, without local fields or spin–orbit coupling. The free electrons' damping isn't calculated, but taken as 0.1 eV. The transitions between bands are smeared by 0.1 eV, and their lifetimes, which would smooth peaks and dips, are left out.", "A reflectance is a flat surface's at normal incidence, and the colour is that of its mirror reflection in daylight. They and ε are means over polarisations. The film is free-standing and has that mean ε, and the sunlight is AM1.5G. The sphere is far smaller than the wavelength, and a value for a range is a mean over photon energy.", "The lowest plasmon is taken as the first energy at which ε₁ rises through zero with an ε₂ under 2, or under 5 if that zero is sharp."], "structure": {"cell": {"a": 5.595, "c": 3.992}, "sites": [["Mg", "1a", 0, 0, 0], ["Pd", "2f", 0, 0.5, 0], ["Pd", "4k", 0.2495, 0.2495, 0.5], ["Sn", "1c", 0.5, 0.5, 0]], "relaxed_in": "r²SCAN", "starting_structure": "a calculated one from the Alexandria database"}, "values": {"unscreened_plasma_energy_of_free_electrons_eV": 4.64, "polarisation_of_plasmon_and_onset": "none, as they are those of the mean ε", "lowest_plasmon_eV": null, "interband_onset_eV": null, "reflectance_percent": {"450 nm": 58, "550 nm": 65, "633 nm": 64, "650 nm": 63}, "permittivity_at_633_nm": {"ε1": -7.7, "ε2": 25}, "interband_ε2": {"0.5 eV": 49, "0.75 eV": 41, "1 eV": 41, "1.25 eV": 34, "1.5 eV": 34, "2 eV": 25, "3 eV": 12, "5 eV": 5.5}, "plasmonic_quality_−ε1/ε2_at_633_nm": 0.3, "colour_CIELAB": {"L*": 84, "a*": -2, "b*": 5, "C*": 6}, "sunlight_absorbed_by_an_opaque_piece_percent": 36, "daylight_through_a_10_nm_film_percent": 21, "width_of_hyperbolic_range_eV": 0.0, "absorption_of_a_small_sphere_in_water_um2_per_um3": {"400 to 700 nm": 16, "700 to 1350 nm": 4.2}, "mean_interband_ε2_from_800_to_2500_nm": 39}, "ground_state": {"method": "r²SCAN", "program": "dft", "energy_above_hull_meV_per_atom": 5, "magnetic_order": "none"}, "notes_on_the_results": {"notes": ["The free electrons' plasma energy is 4.64 eV (4.6 across c and 4.7 along c). The mean ε₁ first rises through zero at 6.33 eV, but with an ε₂ of 3.5 that is too damped to count as a plasmon. With such a loss a zero counts only if its width is under a fifth of its energy, and this one's width is 2.63 eV. The mean ε has no plasmon up to 24 eV.", "The mean ε₂ of the transitions between bands is already over 1 at 0.3 eV, the lowest energy that is looked at, so no onset is given.", "At 633 nm, depending on the polarisation, it reflects 65% across c and 61% along c, a contrast of 3 points by the unrounded values.", "The absorption of a small sphere of it in water has no strong, clear peak between 0.5 and 5 eV, but rises to 83 μm² per μm³ by 5 eV. The sphere's plasmon needs ε₁ near −3.5 and a small ε₂.", "From 6.95 eV to 7.24 eV, ε₁ is negative for one polarisation and positive for another, and that is the widest of several such stretches. But to count as hyperbolic it has to be larger in size than ε₂ in both, and no such range is 0.05 eV wide. Within that stretch it comes nearest at 7.10 eV, where ε is 0.16 + 3.6i across c and −0.16 + 3.5i along c."]}, "run_times": {"this_property": ["r²SCAN single point with independent-particle optics (8 atoms, 448 k-points, 69 empty bands, k·p interpolation between the k-points): 86 min on 4 vCPUs (AMD EPYC)."]}}